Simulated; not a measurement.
{"formula": "Ti5Pd6Sn", "space_group": "Immm", "property": "Bader charges", "method": {"name": "r²SCAN, with Bader's analysis of the density", "program": "our DFT code", "known_error": "In our tests on over 100 crystals, our DFT code's and VASP's mean charges of an element differed by 0.01 e in the median, and by about 0.3 e at most, in perchlorates, where our DFT code's match a calculation with all the electrons."}, "notes": ["Sites are numbered by element in the order of the structure's list, and are given only where an element's atoms differ by 0.05 e or more.", "A Bader charge is not an oxidation state: in a salt it's usually smaller, and in an alloy it also counts how the atoms share the space.", "Our own script averages the atoms' charges, and gives any maximum of the density on a bond between two like atoms of a non-metal or metalloid to those atoms.", "Electrons between the atoms, as in an electride, count as an atom's unless the density has a maximum there.", "The values leave out spin–orbit coupling.", "The remaining notes are on the crystal's structure and ground state.", "r²SCAN can give a metal moments that are too large, or that the real one lacks, and can choose the wrong order."], "caution": "The crystal's structure or ground state is in some doubt; see the notes after the results.", "structure": {"cell": {"a": 4.059, "b": 7.695, "c": 12.175}, "sites": [["Ti", "2a", 0, 0, 0], ["Ti", "4i", 0, 0, 0.3242], ["Ti", "4j", 0.5, 0, 0.1629], ["Pd", "4h", 0, 0.2533, 0.5], ["Pd", "8l", 0, 0.2496, 0.1694], ["Sn", "2d", 0.5, 0, 0.5]], "relaxed_in": "r²SCAN", "starting_structure": "a calculated one from the Alexandria database"}, "values": {"mean_charges_e": {"Ti": 1.28, "Pd": -1.09, "Sn": 0.12}, "charges_of_unlike_sites_e": {"Ti1": 1.26, "Ti2": 1.33, "Ti3": 1.25, "Pd1": -1.03, "Pd2": -1.12}, "mean_basin_volumes_Å3": {"Ti": 10.8, "Pd": 19.6, "Sn": 18.5}}, "ground_state": {"method": "r²SCAN", "program": "our DFT code", "energy_above_hull_meV_per_atom": 45, "magnetic_order": "ferromagnetic", "kind_of_order_is_decided_in_this_method": false}, "notes_on_the_results": {"notes": ["The remaining notes are on the crystal's structure and ground state.", "The magnetic order is undecided, since the lowest states are too close to rank with confidence."]}, "run_times": {"this_property": ["Our DFT code, r²SCAN single point with Bader charges (12 atoms, 576 k-points, spin-polarised): 38 s on 16 vCPUs (AMD EPYC)."]}}